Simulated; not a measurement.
{"formula": "Y3PdAg2In3", "space_group": "P-62m", "property": "orbital make-up of the electronic states", "method": {"name": "r²SCAN, with Löwdin's projections of the states", "program": "our DFT code", "known_error": "In our tests on 61 crystals, our DFT code and VASP agreed within 0.05 eV on a centre and 1 point on a share nine times in ten, but another choice of orbitals often changes a share by 10 to 60% of itself, and typically moves a centre by 0.1 eV, or by 0.3 for an early metal's d and 0.7 for a metal's p."}, "notes": ["Our DFT code projects the states on free atoms' orbitals, made orthogonal by Löwdin's method, and our own script averages over energy, so counts and shares are approximate.", "A shell's centre is the mean energy of the middle 80% of its filled states, over all its element's atoms, and its marks are the means around their 10% and 90% points. Its count includes its share of the bonds, so a formally empty shell has one too.", "Energies are from the Fermi level, and states are counted down to −12 eV, or −17 for Y 4d, In 5s and In 5p. A shell may have gaps between its marks, so its centre is a mean and needn't be a level. Weight in a distant band can pull a mark far out, and the centre too.", "Densities of states are of both spins, and are converged to about 5%, except beside narrow peaks and in dips. Those at the Fermi level are averaged over about 0.1 eV, so beside a steep edge they take in its tail.", "The rest of the states lies in shells that aren't named, such as most elements' outer s, or in no orbital, as between the atoms. Most metals' empty p shells aren't projected on, so their neighbours' counts and shares take in part of that weight.", "The d shell of Y is wide enough to take in part of the neighbours' states, so its weight in the filled states and at the Fermi level can be too high.", "These states are calculated without spin–orbit coupling, which would split In 5p."], "values": {"filled_shells": {"Y 4d": {"electrons_per_atom": 2.0, "centre_eV": -2.04, "lower_mark_eV": -5.8, "upper_mark_eV": -0.2}, "Pd 4d": {"electrons_per_atom": 9.3, "centre_eV": -3.28, "lower_mark_eV": -4.3, "upper_mark_eV": -2.1}, "Ag 4d": {"electrons_per_atom": 9.7, "centre_eV": -5.38, "lower_mark_eV": -5.8, "upper_mark_eV": -4.9}, "In 5s": {"electrons_per_atom": 1.2, "centre_eV": -5.83, "lower_mark_eV": -7.7, "upper_mark_eV": -2.1}, "In 5p": {"electrons_per_atom": 2.4, "centre_eV": -2.31, "lower_mark_eV": -5.6, "upper_mark_eV": -0.4}}, "states_at_the_fermi_level_per_eV_per_atom": 0.49, "mean_states_per_eV_per_atom_in_ranges_from_the_fermi_level": {"−1.5 to 0 eV": 0.58, "−0.3 to 0 eV": 0.66, "0 to 0.3 eV": 0.46, "0 to 1.5 eV": 0.49}, "shares_at_the_fermi_level_percent": {"Y 4d": 51, "In 5p": 27, "Pd 4d": 3, "Ag 4d": 2, "In 5s": 2, "the rest": 15}, "states_at_the_fermi_level_per_eV_per_atom_of_its_element": {"Y 4d": 0.74, "Pd 4d": 0.14, "Ag 4d": 0.048, "In 5s": 0.028, "In 5p": 0.4}}, "structure": {"cell": {"a": 7.719, "c": 3.957}, "sites": [["Y", "3f", 0.4024, 0, 0], ["Pd", "1a", 0, 0, 0], ["Ag", "2d", "1/3", "2/3", 0.5], ["In", "3g", 0.7454, 0, 0.5]], "relaxed_in": "r²SCAN", "starting_structure": "a calculated one from the Open Quantum Materials Database"}, "ground_state": {"method": "r²SCAN", "program": "our DFT code", "energy_above_hull_meV_per_atom": 2, "magnetic_order": "none"}, "notes_on_the_results": {"notes": ["Within 1.5 eV of the Fermi level the density of states, per eV and atom and averaged over about 0.1 eV, is highest (0.83) at −0.35 eV. It stays above half of that from −1.58 to +0.33 eV, which reaches beyond those 1.5 eV. Within 1.5 eV of the Fermi level it is lowest (0.34) at +0.90 eV."]}, "run_times": {"this_property": ["Our DFT code, r²SCAN single point with density of states (9 atoms, 324 k-points, 1,700-point k-mesh for the density of states): 28 s on 16 vCPUs (AMD EPYC)."]}}